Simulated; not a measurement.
{"formula": "BaBPO5", "space_group": "P3_221", "property": "electronic permittivity and Born charges", "method": {"name": "HSE06 perturbation theory, with the ions held, on the structure from r²SCAN", "program": "dft", "known_error": "In our tests of HSE06 on 19 crystals without moments, the electronic permittivity was typically 2% from the measured one, and at worst 35% too low."}, "notes": ["The indices and the reflectance, at normal incidence, hold well below the gap and above the vibrations, and the polarisability is by Clausius and Mossotti's relation. A single permittivity is a mean over directions, and the single index and the reflectance follow from the mean electronic permittivity. The principal indices are listed lowest first, and the birefringence is their spread.", "Tensors have x along a and y in the plane of a and b, and a Born tensor is that of the atom at its site's listed position, with a row for each direction of the field. An element's sites are numbered in the structure's order.", "The structure's stability wasn't tested in HSE06.", "The remaining notes are on the crystal's structure and ground state.", "The gap in r²SCAN is typically 20 to 30% too narrow, by our tests."], "values": {"electronic_permittivity": 2.69, "refractive_index": 1.64, "principal_refractive_indices": [1.631, 1.631, 1.661], "birefringence": 0.031, "reflectance_below_the_gap": 0.059, "electronic_polarisability_Å3_per_formula_unit": 8.86, "electronic_permittivity_tensor": [[2.66, 0, 0], [0, 2.66, 0], [0, 0, 2.76]], "born_charges_e": [{"site": "Ba", "mean": 2.75, "tensor": [[2.63, 0, 0], [0, 2.82, -0.13], [0, -0.26, 2.79]]}, {"site": "B", "mean": 2.54, "tensor": [[2.27, 0, 0], [0, 2.57, 0.35], [0, 0.28, 2.8]]}, {"site": "P", "mean": 3.48, "tensor": [[3.67, 0, 0], [0, 3.08, 0.19], [0, 0.09, 3.69]]}, {"site": "O1", "mean": -1.79, "tensor": [[-1.35, 0, 0], [0, -1.57, 0.5], [0, 0.5, -2.44]]}, {"site": "O2", "mean": -1.81, "tensor": [[-1.89, 0.58, -0.51], [0.5, -1.91, 0.3], [-0.55, 0.35, -1.63]]}, {"site": "O3", "mean": -1.68, "tensor": [[-1.12, -0.17, 0.14], [-0.25, -2.14, 0.46], [0.13, 0.42, -1.79]]}]}, "structure": {"cell": {"a": 7.136, "c": 6.996}, "sites": [["Ba", "3a", 0.3939, 0, "2/3"], ["B", "3a", 0.9068, 0, "2/3"], ["P", "3b", 0.389, 0, "1/6"], ["O", "3b", 0.9596, 0, "1/6"], ["O", "6c", 0.1391, 0.3217, 0.9632], ["O", "6c", 0.1432, 0.5702, 0.7006]], "relaxed_in": "r²SCAN", "starting_structure": "a measured one from the Crystallography Open Database"}, "ground_state": {"method": "r²SCAN", "program": "dft", "energy_above_hull_meV_per_atom": 0, "magnetic_order": "none"}, "run_times": {"this_property": ["HSE06 single point (24 atoms, 9 k-points): 26 s on 16 vCPUs (Intel Xeon).", "HSE06 DFPT permittivity and Born charges with their ground state (24 atoms, 9 k-points): 2.9 min on 16 vCPUs (AMD EPYC).", "Together these used 54 vCPU-minutes."]}}